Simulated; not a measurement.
{"formula": "KSb2O4(PO4)", "space_group": "C2/c", "property": "Bader charges", "method": {"name": "r²SCAN, with Bader's analysis of the density", "program": "our DFT code", "known_error": "In our tests on over 100 crystals, our DFT code's and VASP's mean charges of an element differed by 0.01 e in the median, and by about 0.3 e at most, in perchlorates, where our DFT code's match a calculation with all the electrons."}, "notes": ["Sites are numbered by element in the order of the structure's list, and are given only where an element's atoms differ by 0.05 e or more.", "A Bader charge is not an oxidation state: in a salt it's usually smaller, and in an alloy it also counts how the atoms share the space.", "Our own script averages the atoms' charges, and gives any maximum of the density on a bond between two like atoms of a non-metal or metalloid to those atoms.", "The values leave out spin–orbit coupling.", "The remaining notes are on the crystal's structure and ground state.", "The gap in r²SCAN is typically 20 to 30% too narrow, by our tests."], "values": {"mean_charges_e": {"K": 0.91, "Sb": 3.14, "P": 3.9, "O": -1.39}, "charges_of_unlike_sites_e": {"O1": -1.52, "O2": -1.5, "O3": -1.5, "O4": -1.28, "O5": -1.26, "O6": -1.25, "O7": -1.49, "O8": -1.29}, "mean_basin_volumes_Å3": {"K": 21.2, "Sb": 8.9, "P": 2.7, "O": 15.2}}, "structure": {"cell": {"a": 12.338, "b": 7.111, "c": 15.078, "beta": 95.81}, "sites": [["K", "8f", 0.0282, 0.1209, 0.3843], ["Sb", "8f", 0.1768, 0.3686, 0.9369], ["Sb", "8f", 0.2483, 0.3729, 0.2533], ["P", "8f", 0.1011, 0.3871, 0.606], ["O", "8f", 0.0149, 0.3672, 0.9381], ["O", "8f", 0.1111, 0.4497, 0.1736], ["O", "8f", 0.1279, 0.1989, 0.6537], ["O", "8f", 0.1616, 0.1804, 0.8421], ["O", "8f", 0.1659, 0.4224, 0.3547], ["O", "8f", 0.1667, 0.1669, 0.0285], ["O", "8f", 0.1757, 0.4212, 0.5322], ["O", "8f", 0.1843, 0.1219, 0.2472]], "relaxed_in": "r²SCAN", "starting_structure": "a calculated one from the Materials Project"}, "ground_state": {"method": "r²SCAN", "program": "our DFT code", "energy_above_hull_meV_per_atom": 0, "magnetic_order": "none"}, "run_times": {"this_property": ["Our DFT code, r²SCAN single point with Bader charges (48 atoms, 72 k-points): 53 s on 16 vCPUs (AMD EPYC)."]}}